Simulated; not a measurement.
{"formula": "Sr2GaAl3", "space_group": "Pmm2", "property": "relaxed structure and formation energy", "method": {"name": "r²SCAN", "program": "dft", "known_error": "On alloys and other crystals with few anions or none in our tests, it missed measured formation enthalpies by 0.05 eV per atom and volumes by 1.5% on average. Its competing phases and elements may have used any of our builds. Put on one zero, their energies agreed within 0.13 meV per atom in nine of ten, but about one magnetic run in fifty ended in another state."}, "notes": ["A learned potential took the relaxation's first steps, and DFT finished it. No distortion of lower symmetry was looked for, except any that an order of spins or orbitals brings, so the crystal may be unstable against one.", "The hull is built from a list of measured and predicted phases of these elements, in the same method. Most of those were relaxed by a learned potential and then loosely by DFT, which in a few left the potential's cell as it was.", "The states at the Fermi level are averaged over about 0.1 eV.", "A label such as Sr1 counts that element's sites, in the structure's order.", "The formation energy is relative to fcc Sr (ferromagnetic in r²SCAN, unlike the real metal; the moments lower that metal by about 8 meV per Sr atom), α-Ga and fcc Al.", "Our list of phases has no other structure of this formula, so none was compared."], "structure": {"cell": {"a": 4.439, "b": 4.842, "c": 7.69}, "sites": [["Sr", "1a", 0, 0, 0], ["Sr", "1c", 0.5, 0, 0.4944], ["Ga", "1b", 0, 0.5, 0.3297], ["Al", "1b", 0, 0.5, 0.6588], ["Al", "1d", 0.5, 0.5, 0.168], ["Al", "1d", 0.5, 0.5, 0.8305]], "relaxed_in": "r²SCAN", "before_relaxation": {"source": "a calculated one from the Alexandria database", "space_group": "Pmm2", "cell": {"a": 4.443, "b": 4.829, "c": 7.741}, "sites": [["Sr", "1a", 0, 0, 0], ["Sr", "1c", 0.5, 0, 0.4963], ["Ga", "1b", 0, 0.5, 0.3314], ["Al", "1b", 0, 0.5, 0.6606], ["Al", "1d", 0.5, 0.5, 0.1684], ["Al", "1d", 0.5, 0.5, 0.8322]]}}, "values": {"formation_energy_eV_per_atom": -0.361, "energy_above_hull_meV_per_atom": 18, "cohesive_energy_eV_per_atom": 3.23, "band_gap_eV": 0.0, "states_at_fermi_level_per_eV_per_atom": 0.45, "unenhanced_sommerfeld_coefficient_mJ_per_K2_per_mol_of_atoms": 1.07, "density_g_per_cm3": 3.27, "volume_Å3_per_atom": 27.55, "magnetic_order": "none", "dimensions_of_bonding": 3, "is_polar": true, "nearest_neighbours_Å": {"Ga–Al": 2.53, "Al–Al": 2.58, "Sr–Al": 3.49, "Sr–Ga": 3.51}, "neighbours": {"Sr1": "2 Ga at 3.51 Å and 10 Al (8 at 3.53 and 2 at 3.57 Å)", "Sr2": "8 Al (2 at 3.49, 4 at 3.52 and 2 at 3.54 Å) and 4 Ga at 3.52 Å", "Ga": "3 Al (1 at 2.53 and 2 at 2.54 Å) and 6 Sr (2 at 3.51 and 4 at 3.52 Å)", "Al1": "1 Ga at 2.53 Å, 2 Al at 2.58 Å and 6 Sr (4 at 3.52 and 2 at 3.57 Å)", "Al2": "2 Ga at 2.54 Å, 1 Al at 2.60 Å and 6 Sr (2 at 3.49 and 4 at 3.53 Å)", "Al3": "3 Al (2 at 2.58 and 1 at 2.60 Å) and 6 Sr (4 at 3.53 and 2 at 3.54 Å)"}, "lowest_mixture_of_other_formulas": [{"formula": "SrAl2", "space_group": "Imma", "share_of_atoms": 0.5, "formation_energy_eV_per_atom": -0.3, "structure_is_from": "the Materials Project"}, {"formula": "SrGaAl", "space_group": "P-6m2", "share_of_atoms": 0.5, "formation_energy_eV_per_atom": -0.458, "structure_is_from": "the Materials Project"}], "energy_above_that_mixture_meV_per_atom": 18}, "notes_on_the_results": {"notes": ["No moments survive from a start with parallel spins."]}, "run_times": {"relaxation_and_ground_state": ["The learned potential PET-MAD, first guess at the structure, which DFT may not use (6 atoms): 11 s on 4 vCPUs (AMD EPYC).", "r²SCAN single point, 4 runs (6 atoms): from 7 s (192 k-points, light settings) to 15 s (540 k-points) on 4 vCPUs (AMD EPYC), summing to 45 s.", "r²SCAN relaxation (6 atoms, 224 k-points, 6 steps): 20 s on 4 vCPUs (AMD EPYC).", "r²SCAN relaxation (6 atoms, 540 k-points, 4 steps): 9 s on 16 vCPUs (AMD EPYC).", "r²SCAN single point with band energies (6 atoms, 280 k-points, bands at 246 k-points): 7 s on 16 vCPUs (AMD EPYC).", "Together these used 9.3 vCPU-minutes."]}}